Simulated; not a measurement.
{"formula": "CoPt2O6", "space_group": "P-31m", "property": "plasma frequency and Fermi velocity", "method": {"name": "r²SCAN+U (U = 2.3 eV on Co)", "program": "The DFT code and BoltzTraP2 26.3.1", "known_error": "In our tests on 28 metals, its plasma frequencies missed the measured ones by 13% in the median and were mostly too high, most of all in the magnets Fe and FeSn, at 1.7 and 2.6 times the measured."}, "notes": ["BoltzTraP2 interpolated the bands from 1820 irreducible k-points. The sums over the Fermi surface are at 300 K, without spin–orbit coupling. The plasma frequency is Drude's, unscreened. All electrons are taken to have one mean free path λ, which isn't calculated. Correlations that make electrons heavier are left out.", "These figures depend on the U, and this method can leave a real Mott insulator metallic.", "These are the figures of the magnetic order that is given, and can change much with that order.", "The remaining notes are on the crystal's structure and ground state.", "r²SCAN+U can choose the wrong magnetic order, or give one to a crystal that really has none."], "caution": "Some of these results are doubtful; see the notes after them.", "values": {"plasma_frequency_eV": 0.89, "rms_fermi_velocity_1e5_m_per_s": 1.46, "resistivity_times_mean_free_path_1e-16_ohm_m2": 98.3, "lowest_plasma_frequency_eV": 0.64, "highest_plasma_frequency_eV": 1.0, "resistivity_times_mean_free_path_along_best_axis_1e-16_ohm_m2": 82.6, "resistivity_times_mean_free_path_along_worst_axis_1e-16_ohm_m2": 158, "spin_polarisation_of_current_percent": -98}, "structure": {"cell": {"a": 5.16, "c": 4.184}, "sites": [["Co", "1a", 0, 0, 0], ["Pt", "2d", "1/3", "2/3", 0.5], ["O", "6k", 0.3447, 0, 0.2519]], "relaxed_in": "r²SCAN+U (U = 2.3 eV on Co)", "starting_structure": "a calculated one from the Alexandria database"}, "ground_state": {"method": "r²SCAN+U", "program": "dft", "energy_above_hull_meV_per_atom": 99, "magnetic_order": "ferromagnetic"}, "notes_on_the_results": {"notes": ["The plasma frequency is 1.00 eV in the ab plane and 0.64 along c, with a root mean square of 0.89.", "The resistivity times λ is 82.6 × 10⁻¹⁶ Ω m² in the ab plane and 158 along c, with a harmonic mean of 98.3.", "The mean plasma frequency is 0.10 eV for the majority spin and 0.89 eV for the minority spin, which add in squares. In these sums the two spins have 0.00 and 0.15 states per eV and atom. With one relaxation time, the current's spin polarisation is 98%, in favour of the minority spin.", "In this method it has few carriers, whose number rests on a slight overlap of the bands, so these figures are only rough.", "The remaining notes are on the crystal's structure and ground state.", "The crystal comes out as a metal with its U, which suits insulators: a U favours moments, and an order of charges or orbitals that would open a gap can be missed.", "Spin–orbit coupling takes the ground state's density of states at the Fermi level from 0.19 to 0.28 per eV per atom."]}, "run_times": {"this_property": ["r²SCAN+U single point with band energies, 9 runs (9 atoms, 1,200 k-points, spin-polarised): from 20 s to 38 s (both of those: bands at 320 k-points) on 16 vCPUs, summing to 4.2 min.", "BoltzTraP2, band interpolation and Boltzmann transport, 4 runs (9 atoms, 7 bands): from 6 s (287 irreducible k-points) to 26 s (1,820 irreducible k-points) on 4 vCPUs (AMD EPYC), summing to 48 s.", "Together these used 71 vCPU-minutes."]}}